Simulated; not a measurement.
{"formula": "Na2CuAlAs2", "space_group": "Ibam", "property": "relaxed structure and formation energy", "method": {"name": "r²SCAN", "program": "dft", "known_error": "On compounds other than oxides and halides in our tests, it missed measured formation enthalpies by 0.06 eV per atom and volumes by 1.6% on average. Its competing phases and elements may have used any of our builds. Put on one zero, their energies agreed within 0.13 meV per atom in nine of ten, but about one magnetic run in fifty ended in another state."}, "notes": ["A learned potential took the relaxation's first steps, and DFT finished it. No distortion of lower symmetry was looked for, except any that an order of spins or orbitals brings, so the crystal may be unstable against one.", "The hull is built from a list of measured and predicted phases of these elements, in the same method. Most of those were relaxed by a learned potential and then loosely by DFT, which in a few left the potential's cell as it was.", "In our tests the cohesive energies of 22 transition metals missed by 0.4 eV per atom on average, and a compound carries its elements' errors in proportion.", "The formation energy is relative to bcc Na, fcc Cu, fcc Al and black As (not its usual form).", "Our list of phases has no other structure of this formula, so none was compared.", "The gap in r²SCAN is typically 20 to 30% too narrow, by our tests."], "values": {"formation_energy_eV_per_atom": -0.546, "energy_above_hull_meV_per_atom": 0, "cohesive_energy_eV_per_atom": 3.11, "band_gap_eV": 1.12, "gap_is_direct": true, "least_direct_gap_eV": 1.12, "density_g_per_cm3": 4.05, "volume_Å3_per_atom": 19.55, "magnetic_order": "none", "dimensions_of_bonding": 3, "is_polar": false, "nearest_neighbours_Å": {"Al–As": 2.5, "Cu–As": 2.57, "Na–As": 2.93}, "neighbours": {"Na": "5 As at 2.93 to 3.14 Å and 2 Cu at 3.16 Å", "Cu": "4 As at 2.57 Å, 2 Al at 2.81 Å, 2 Cu at 2.98 Å and 4 Na at 3.16 Å [CuAs₄ tetrahedron]", "Al": "4 As at 2.50 Å, 2 Cu at 2.81 Å and 2 Al at 2.98 Å [AlAs₄ tetrahedron, angles 106 to 116°]", "As": "2 Al at 2.50 Å, 2 Cu at 2.57 Å and 5 Na at 2.93 to 3.14 Å"}, "shortest_distances_of_other_pairs_Å": {"Na–Al": 3.26, "Na–Na": 3.5}, "lowest_mixture_of_other_formulas": [{"formula": "Na2Al2As3", "space_group": "P2_1/c", "share_of_atoms": 0.467, "formation_energy_eV_per_atom": -0.635, "structure_is_from": "the Materials Project"}, {"formula": "Na3Cu3As2", "space_group": "R-3m", "share_of_atoms": 0.267, "formation_energy_eV_per_atom": -0.379, "structure_is_by_analogy": true}, {"formula": "Na3AlAs2", "space_group": "Ibam", "share_of_atoms": 0.2, "formation_energy_eV_per_atom": -0.661, "structure_is_from": "the Materials Project"}, {"formula": "Cu", "share_of_atoms": 0.067}], "energy_above_that_mixture_meV_per_atom": -16}, "structure": {"cell": {"a": 5.61, "b": 14.05, "c": 5.952}, "sites": [["Na", "8j", 0.2297, 0.1758, 0], ["Cu", "4a", 0, 0, 0.25], ["Al", "4b", 0.5, 0, 0.25], ["As", "8j", 0.2374, 0.3934, 0]], "relaxed_in": "r²SCAN", "before_relaxation": {"source": "a guess, made by putting other elements into another crystal's structure, and relaxing or resizing it with learned potentials", "space_group": "Ibam", "cell": {"a": 5.618, "b": 14.114, "c": 5.944}, "sites": [["Na", "8j", 0.2337, 0.1755, 0], ["Cu", "4a", 0, 0, 0.25], ["Al", "4b", 0.5, 0, 0.25], ["As", "8j", 0.2407, 0.3941, 0]]}}, "notes_on_the_results": {"notes": ["Through its 5 As, Na shares edges with 8 Na, 2 Cu and 2 Al, and corners with 4 Na (Na–As–Na 142 to 143°), 6 Cu and 6 Al. Through its 4 As, Cu shares edges with 4 Na, 2 Cu and 2 Al, and corners with 12 Na and 4 Al. Through its 4 As, Al shares edges with 4 Na, 2 Cu and 2 Al, and corners with 12 Na and 4 Cu.", "The relaxed crystal is itself among the listed phases, one built by analogy with a form of Na₂LiAlAs₂.", "No moments survive from a start with parallel spins.", "The band gap is direct, at Γ."]}, "run_times": {"relaxation_and_ground_state": ["The learned potential PET-MAD, first guess at the structure, which DFT may not use (12 atoms): 17 s on 4 vCPUs (AMD EPYC).", "r²SCAN single point, 2 runs (12 atoms): 17 s (160 k-points) and 20 s (48 k-points, spin-polarised) on 4 vCPUs (Intel Xeon).", "r²SCAN relaxation (12 atoms, 48 k-points, 4 steps): 17 s on 4 vCPUs (Intel Xeon).", "r²SCAN single point with band energies, 2 runs (12 atoms, 48 k-points): 10 s (bands at 4 k-points) and 32 s (bands at 62 k-points) on 4 vCPUs (Intel Xeon).", "Together these used 7.5 vCPU-minutes."]}}